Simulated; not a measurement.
{"formula": "Na4TiO4", "space_group": "P-1", "property": "effective masses", "method": {"name": "r²SCAN without spin–orbit coupling or phonons, as the bare bands' conductivity masses, averaged over each edge's carriers at 300 K", "program": "The DFT code and BoltzTraP2 26.3.1", "known_error": "We have no test on bands as narrow as its holes', whose masses depend strongly on the functional, and whose real carriers often hop as small polarons, while in our tests the electrons' masses of 12 semiconductors were 8% off HSE06's."}, "notes": ["A carrier's mass is the harmonic mean over directions.", "The distance to the next band is the least at one k-point, among the states within 0.1 eV of the edge.", "Coordinates of k are in the reciprocal axes of the conventional cell.", "The remaining notes are on the crystal's structure and ground state.", "In a wide-gap oxide of Ti, V, Nb, Ta, Mo or W, the gap in r²SCAN is typically 0 to 15% below the measured edge of absorption, by our tests."], "caution": "The crystal's structure or ground state is in some doubt; see the notes after the results.", "values": {"electron_mass_mₑ": 0.63, "electron_masses_by_direction_mₑ": {"at 10° from the normal to the bc plane": 0.57, "at 19° from the normal to the ac plane": 0.58, "at 15° from c": 0.77}, "electron_density_of_states_mass_mₑ": 0.63, "effective_density_of_conduction_states_at_300_K_per_cm3": 1.2e+19, "conduction_bottom_at": "Γ", "distance_to_the_next_conduction_band_eV": 0.98, "hole_mass_mₑ": 21, "hole_masses_by_direction_mₑ": {"at 21° from the normal to the bc plane": 16, "at 21° from [011]": 23, "at 14° from [11−1]": 26}, "hole_density_of_states_mass_mₑ": 21, "effective_density_of_valence_states_at_300_K_per_cm3": 2.5e+21, "valence_top_at": "near k = (0.49, 0.42, 0.73)", "distance_to_the_next_valence_band_eV": 0.0}, "structure": {"cell": {"a": 5.728, "b": 5.74, "c": 8.65, "alpha": 81.75, "beta": 71.49, "gamma": 68.33}, "sites": [["Na", "2i", 0.0207, 0.266, 0.4351], ["Na", "2i", 0.1098, 0.7266, 0.1845], ["Na", "2i", 0.2583, 0.2424, 0.0114], ["Na", "2i", 0.4444, 0.2428, 0.6013], ["Ti", "2i", 0.342, 0.72, 0.7579], ["O", "2i", 0.1358, 0.5259, 0.8046], ["O", "2i", 0.2055, 0.9759, 0.6232], ["O", "2i", 0.3336, 0.4719, 0.3643], ["O", "2i", 0.3501, 0.842, 0.9374]], "relaxed_in": "r²SCAN", "starting_structure": "a calculated one from the Materials Project"}, "ground_state": {"method": "r²SCAN", "program": "dft", "energy_above_hull_meV_per_atom": 0, "magnetic_order": "none"}, "notes_on_the_results": {"notes": ["The valence band comes within 0.02 eV of its top at a point near k = (−0.19, 0.41, 0.41) too.", "The remaining notes are on the crystal's structure and ground state.", "Learned potentials relaxed some other structures of this formula and put them higher, and DFT didn't calculate them, so one may still be lower."]}, "run_times": {"this_property": ["r²SCAN single point with band energies, 5 runs (18 atoms, 40 k-points): from 12 s (bands at 123 k-points) to 21 s (bands at 306 k-points) on 16 vCPUs (AMD EPYC), summing to 81 s.", "r²SCAN single point with band energies (18 atoms, 40 k-points, bands at 1 k-point): 12 s on 4 vCPUs (AMD EPYC).", "BoltzTraP2, band interpolation and Boltzmann transport (18 atoms, 7 bands, 593 irreducible k-points): 13 s on 4 vCPUs (Intel Xeon).", "Together these used 23 vCPU-minutes."]}}